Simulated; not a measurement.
{"formula": "LaFeN3", "space_group": "P2_1/m", "property": "relaxed structure and formation energy", "method": {"name": "r²SCAN", "program": "dft", "known_error": "On magnetic metals in our tests, it missed measured formation enthalpies by 0.08 eV per atom and volumes by 2% on average. Its competing phases and elements may have used any of our builds. Put on one zero, their energies agreed within 0.13 meV per atom in nine of ten, but about one magnetic run in fifty ended in another state."}, "notes": ["A learned potential took the relaxation's first steps, and DFT finished it. No distortion of lower symmetry was looked for, except any that an order of spins or orbitals brings, so the crystal may be unstable against one.", "The hull is built from a list of measured and predicted phases of these elements, in the same method. Most of those were relaxed by a learned potential and then loosely by DFT, which in a few left the potential's cell as it was.", "In our tests the cohesive energies of 22 transition metals missed by 0.4 eV per atom on average, and a compound carries its elements' errors in proportion.", "A label such as N1 counts that element's sites, in the structure's order.", "r²SCAN can give a metal moments that are too large, or that the real one lacks, and can choose the wrong order."], "caution": "Some of these results are doubtful; see the notes after them.", "values": {"formation_energy_eV_per_atom": -0.62, "energy_above_hull_meV_per_atom": 195, "cohesive_energy_eV_per_atom": 5.21, "band_gap_eV": 0.0, "states_at_fermi_level_per_eV_per_atom": 0.05, "unenhanced_sommerfeld_coefficient_mJ_per_K2_per_mol_of_atoms": 0.12, "density_g_per_cm3": 5.99, "volume_Å3_per_atom": 13.13, "magnetic_order": "antiferromagnetic", "kind_of_order_is_decided_in_this_method": true, "net_moment_μB_per_formula_unit": 0.0, "dimensions_of_bonding": 3, "is_polar": false, "nearest_neighbours_Å": {"N–N": 1.26, "Fe–N": 1.78, "La–N": 2.5}, "neighbours": {"La": "11 N at 2.50 to 3.19 Å, 7 Fe at 3.15 to 3.61 Å and 4 La (2 at 3.94 and 2 at 4.01 Å) [2 more N at 3.66 to 3.76 Å]", "Fe": "4 N (1 at 1.78, 2 at 1.81 and 1 at 2.01 Å) and 5 La at 3.15 to 3.41 Å [FeN₄ tetrahedron, uneven bonds, angles 94 to 118°]", "N1": "2 Fe at 1.81 Å (180° apart) and 4 La (2 at 2.76 and 2 at 2.86 Å)", "N2": "1 N at 1.26 Å, 1 Fe at 1.78 Å (N–N–Fe 163°) and 3 La (1 at 2.50 and 2 at 2.93 Å)", "N3": "1 N at 1.26 Å, 1 Fe at 2.01 Å (N–N–Fe 112°) and 2 La at 2.59 and 2.86 Å"}, "shortest_distances_of_other_pairs_Å": {"Fe–Fe": 3.63}, "lowest_mixture_of_other_formulas": [{"formula": "LaFeN2", "space_group": "P3_121", "share_of_atoms": 0.8, "formation_energy_eV_per_atom": -1.015, "structure_is_from": "Alexandria"}, {"formula": "N2", "space_group": "Pa-3", "share_of_atoms": 0.2, "formation_energy_eV_per_atom": -0.016, "structure_is_from": "the Materials Project"}], "energy_above_that_mixture_meV_per_atom": 195}, "structure": {"cell": {"a": 3.941, "b": 5.612, "c": 6.097, "beta": 103.08}, "sites": [["La", "2e", 0.4328, 0.25, 0.7596], ["Fe", "2e", 0.1196, 0.25, 0.1905], ["N", "2a", 0, 0, 0], ["N", "2e", 0.5435, 0.25, 0.3722], ["N", "2e", 0.8695, 0.25, 0.4442]], "relaxed_in": "r²SCAN", "before_relaxation": {"source": "a calculated one from the Alexandria database", "space_group": "Cmcm", "cell": {"a": 3.92, "b": 12.331, "c": 5.359}, "sites": [["La", "4c", 0, 0.3742, 0.25], ["Fe", "4c", 0, 0.0916, 0.25], ["N", "4a", 0, 0, 0], ["N", "8g", 0.1624, 0.6983, 0.25]]}}, "notes_on_the_results": {"notes": ["The states at the Fermi level are averaged over about 0.1 eV. Its bands overlap so little that this average may be what gives it most of them, so they and the Sommerfeld coefficient are only rough.", "The crystal's relaxation began in space group Cmcm with 10 atoms in the primitive cell, and didn't keep that symmetry.", "Through its 11 N, La shares faces with 4 La, edges with 6 La and 7 Fe, and corners with 4 La and 1 Fe. Through its 4 N, Fe shares edges with 7 La, and corners with 1 La and 2 Fe (Fe–N–Fe 180°).", "The formation energy is relative to double hcp La, ferromagnetic bcc Fe and N₂ molecules.", "Another structure of this formula, one built by analogy with a form of LaMnN₃, in space group C2/m, lies 30 meV per atom below the crystal. That structure has a formation energy of −0.650 eV per atom and 13.9 Å³ per atom, and is listed with 10 atoms in its primitive cell. On its own mesh of k-points, that structure's gap is zero in r²SCAN (a full calculation may find another magnetic order, and a gap that differs by about 1 eV).", "Against the structure on which the magnetic orders were first compared, the lowest one's relaxation strains the crystal by up to 5.2% and shifts atoms by up to 0.21 Å.", "It has no gap, as the valence and conduction bands overlap, by at least 0.08 eV.", "Its bands, in r²SCAN, touch or overlap only slightly, and that functional can close a real gap."]}, "run_times": {"relaxation_and_ground_state": ["The learned potential PET-OMat, first guess at the structure, which DFT may not use (10 atoms): 8 s on 4 vCPUs (AMD EPYC).", "r²SCAN single point, 14 runs (10 atoms): from 17 s (270 k-points, light settings) to 39 s (270 k-points, spin-polarised, light settings) on 4 vCPUs (Intel Xeon), summing to 6.2 min.", "r²SCAN single point, 22 runs (spin-polarised): from 6 s (20 atoms, 120 k-points, light settings) to 51 s (10 atoms, 756 k-points) on 16 vCPUs, summing to 7.1 min.", "r²SCAN relaxation, 14 runs (spin-polarised): from 22 s (20 atoms, 150 k-points, 2 steps) to 76 s (20 atoms, 150 k-points, 12 steps) on 16 vCPUs (Intel Xeon), summing to 8.2 min.", "r²SCAN single point with band energies, 3 runs (20 atoms, 336 k-points, spin-polarised): from 32 s (bands at 34 k-points) to 46 s (bands at 272 k-points) on 16 vCPUs (Intel Xeon), summing to 2.0 min.", "Together these used 5.1 vCPU-hours."]}}